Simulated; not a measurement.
{"formula": "CuAlCl4", "space_group": "P-42c", "property": "point defect", "of": {"defect": "Ni on Cu's site"}, "method": {"name": "HSE06 supercell at one k-point, with the atoms held where r²SCAN left them after a search in PBEsol, and corrected for its size", "program": "VASP 6.6.1, with our DFT code for the band gap and the permittivities, and pydefect 0.10.1 for the correction", "known_error": "Twelve levels of V to Ni in five semiconductors, none an oxide or halide, lay 0.2 eV too near the valence band on average and up to 0.75."}, "notes": ["Charges from +3 to −1 were calculated, in a supercell of 48 atoms whose images lie 10.9 Å apart. There, at one mean-value k-point, away from Γ, VASP relaxed 26 defect structures with PBEsol, and then, with r²SCAN, the best at each charge that the defect held. A relaxation stops, often at its first step in the second functional, once it is predicted to gain under 4 meV more in the first or 8 meV in the second, and that gain is counted. One that runs out of steps may have up to 50 meV left. The size correction (after Kumagai and Oba) uses a static permittivity of 4.1 to 5.4 by axis.", "VASP then ran HSE06 on four of the defect's structures and on the perfect cell, with the atoms held. Those are the states that were stable in r²SCAN or might become so, with any other spin that lay lowest in PBEsol but that neither of the two could hold, and the hybrid hasn't tested any other charge. The valence-band top is the perfect cell's highest level, moved by r²SCAN's step from its k-point to the true top, and the gap of 4.5 eV is HSE06's by our DFT code.", "Where Ni has a partly filled d or f shell, its levels are less sure, since its structures and spins come from semilocal functionals, and a hybrid too can misplace such a shell.", "Only the nearest neighbours are listed, so longer bonds may be left out.", "The remaining notes are on the crystal's structure and ground state.", "r²SCAN puts Cu's and Ag's filled d levels too high, so such a compound's gap is typically 1 to 2 eV too narrow, and can close."], "caution": "Some of these results are doubtful; see the notes after them.", "values": {"host_band_gap_eV": 4.49, "stable_charges": [1, 0, -1], "further_charges_may_be_stable": true, "transition_levels": [{"charges": "+1/0", "above_valence_band_eV": 0.9, "below_conduction_band_eV": 3.59}, {"charges": "0/-1", "above_valence_band_eV": 3.9, "below_conduction_band_eV": 0.59}]}, "structure": {"cell": {"a": 5.432, "c": 10.016}, "sites": [["Cu", "2e", 0, 0, 0], ["Al", "2b", 0.5, 0, 0.25], ["Cl", "8n", 0.2329, 0.2711, 0.6278]], "relaxed_in": "r²SCAN", "starting_structure": "a calculated one from the Materials Project"}, "ground_state": {"method": "r²SCAN", "program": "our DFT code", "energy_above_hull_meV_per_atom": 0, "magnetic_order": "none"}, "notes_on_the_results": {"notes": ["As the Fermi level rises through the gap, the defect's charge goes from +1 to 0, then −1. (+1/0) lies 0.90 eV above the valence-band top and 3.59 eV below the conduction-band bottom. (0/−1) lies 3.90 eV above the valence-band top and 0.59 eV below the conduction-band bottom.", "Counting from the valence-band top, the study from r²SCAN's energies, in the same gap, has (+1/0) at 1.28 eV; (0/−1) at 3.38 eV.", "At a charge of +1, with two unpaired electrons and 91% of the atoms' spin on one Ni, it has 4 Cl at 2.30 Å, where Cu had 4 Cl at 2.33 Å. At a charge of 0, with one unpaired electron and 98% of the atoms' spin on one Ni, it has 4 Cl at 2.30 to 2.36 Å, where Cu had 4 Cl at 2.33 Å. At a charge of −1, it has 2 Cl at 2.10 to 2.17 Å and 1 Al at 2.32 Å, where Cu had 4 Cl at 2.33 Å (of which 2 Cl are now 2.78 to 3.15 Å away), and lies 1.0 Å off the site.", "At a charge of +3 the run of a structure that isn't among the stable ones in r²SCAN didn't finish soundly, and is left out.", "HSE06 often makes so wide a gap too narrow, by a few tenths of an eV or, in the widest, by over 2 eV, so levels may lie further from one edge or both than is given, and one just inside the true gap may be missed."]}, "run_times": {"this_property": ["Our DFT code, r²SCAN single point (12 atoms, 36 k-points): 6 s on 4 vCPUs (Intel Xeon 6975P-C).", "Our DFT code, HSE06 single point with band energies (12 atoms, 18 k-points, bands at 1 k-point): 29 s on 16 vCPUs (AMD EPYC).", "Our DFT code, r²SCAN single point with band energies (12 atoms, 64 k-points, bands at 4 k-points): 13 s on 4 vCPUs (AMD EPYC).", "Our DFT code, r²SCAN DFPT Γ-point phonons, permittivity and Born charges with their ground state (12 atoms, 36 k-points, further k-points of its own for the field's response): 62 s on 4 vCPUs (Intel Xeon 6975P-C).", "pydefect, finite-size charge corrections, 28 runs: 2 to 4 s each on 4 vCPUs, summing to 71 s.", "Its runs, timed or not, include those on the perfect crystal, and the semilocal search for the defect's structures."]}}